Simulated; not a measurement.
{"formula": "CuHgPaTe3", "space_group": "P2_1/m", "property": "refractive index and optical absorption", "method": {"name": "r²SCAN+rVV10 by independent particles, moved to HSE06's gap, without excitons, local fields, phonons or spin–orbit coupling", "program": "dft", "known_error": "In our tests on 54 crystals with direct gaps over 1.2 eV, it missed the refractive index measured below the gap by 3% on average, while Abbe numbers were about a quarter too high, and absorption near the edge was often only half the measured."}, "notes": ["The onsets share the error of HSE06's gap. In our three tests on gaps that end in an empty f level, HSE06 without spin–orbit coupling lay 0 to 1.1 eV above the measured optical gap.", "Coordinates of k are in the reciprocal axes of the conventional cell.", "The remaining notes are on the crystal's structure and ground state.", "Few compounds of Pa have been made, so a missing competing phase is likelier than usual.", "The ground state's two gaps alone don't show whether spin–orbit coupling has inverted the bands.", "r²SCAN+rVV10 puts Cu's and Ag's filled d levels too high, so such a compound's gap is typically 0.6 to 1.1 eV too narrow, and can close.", "With spin–orbit coupling a gap in r²SCAN+rVV10 is usually too narrow, unless the bands are inverted, so it needn't be nearer the real one than the gap without."], "caution": "Some of these results are doubtful; see the notes after them.", "values": {"refractive_index_at_long_wavelengths": 3.47, "electronic_permittivity": 12.0, "refractive_index_at_589_nm": 3.69, "refractive_index_at_589_nm_by_polarisation": {"at 8° from c": 3.55, "nearly perpendicular to the bc plane": 3.65, "along b": 3.83}, "birefringence_at_long_wavelengths": 0.427, "birefringence_at_589_nm": 0.28, "abbe_number": null, "onset_of_direct_absorption_at_1_per_μm_eV": 0.93, "onset_above_band_gap_eV": 0.07, "onset_of_direct_absorption_at_10_per_μm_eV": 1.46, "direct_absorption_at_589_nm_per_μm": 24, "efficiency_of_an_ideal_solar_cell_0.5_μm_thick_by_direct_absorption_percent": 27.6}, "structure": {"cell": {"a": 9.818, "b": 4.206, "c": 10.073, "beta": 111.5}, "sites": [["Cu", "2e", 0.0901, 0.25, 0.109], ["Hg", "2e", 0.2178, 0.25, 0.7534], ["Pa", "2e", 0.69, 0.25, 0.665], ["Te", "2e", 0.1116, 0.25, 0.375], ["Te", "2e", 0.5382, 0.25, 0.3369], ["Te", "2e", 0.8026, 0.25, 0.9757]], "relaxed_in": "r²SCAN+rVV10", "starting_structure": "a calculated one from the Alexandria database"}, "ground_state": {"method": "r²SCAN+rVV10", "program": "dft", "energy_above_hull_meV_per_atom": 76, "magnetic_order": "none"}, "notes_on_the_results": {"notes": ["Every transition is moved up by 0.53 eV, which makes the least direct gap 0.93 eV, as in HSE06. The band gap in HSE06 is 0.87 eV, and without phonons nothing is absorbed between the two.", "The transition across r²SCAN+rVV10's least direct gap, at a point near k = (0.26, 0, −0.35), is weak: its Kane energy 2|p|²/m is 0.26 eV, as a mean over polarisations. The first transition at that point whose mean Kane energy is 1 eV or more lies 2.31 eV higher.", "Some polarisation reaches 1 per μm at 0.93 eV, and at 1.02 eV all of them do, a spread of 0.08 eV. The first polarisation lies along b and the last at 50° from a, 90° apart.", "Up to 8 eV, the mean ε₂, smoothed by 0.1 eV, has peaks of 4.1 at 1.0 eV, 11 at 3.5 eV and 8.5 at 5.6 eV.", "Light of 589 nm lies above the direct gap, so the index there is the real part of a complex one, which we haven't tested and which can change fast with the wavelength. The mean index doesn't rise from 656 nm to 486, where it is 3.69 and 3.50, so it has no Abbe number.", "The mean indices, the absorption, its onsets and the efficiency are from n and k averaged over the three principal polarisations, whose permittivities are the eigenvalues of the complex tensor. The electronic permittivity is the mean of those eigenvalues in the static limit, and so needn't be the mean index squared. At 589 nm the three polarisations have indices of 3.48, 3.76 and 3.83, and coefficients 4πk/λ of 15, 37 and 19 per μm. The principal polarisations aren't all linear here, so their indices differ from those of linear ones, which give the birefringence. The onsets that are given for single polarisations are for linear ones, which needn't be these. Where the polarisations differ much, a real film or powder can be far from their mean, depending on its grains' size and orientation.", "Sunlight (AM1.5G) offers 52.1 mA/cm² above the band gap of 0.87 eV, of which a film 500 nm thick on a mirror, with no reflection at its front, absorbs 51.6 by direct transitions. With only the radiative loss of a perfect absorber with that gap, a film's efficiency would be 27.6%. That is as uncertain as the absorption near the edge.", "The shift exceeds the gap that it corrects, so the strength of the absorption near the edge is uncertain. If p, d or f levels of Hg, Pa and Te form a band edge, spin–orbit coupling mixes them, which can brighten a weak or forbidden transition, though not one that parity forbids, and can shrink the spread between polarisations. r²SCAN+rVV10 misplaces the f levels of Pa, so the transitions from or to them are unreliable.", "Spin–orbit coupling, which is left out, narrows the least direct gap by 0.19 eV, and may move the onsets by as much.", "Spin–orbit coupling may invert these bands, which would make this spectrum's edge false."]}, "run_times": {"this_property": ["HSE06 single point with band energies (12 atoms, 48 k-points, bands at 6 k-points): 3.2 min on 32 vCPUs (Intel Xeon).", "HSE06 single point (12 atoms, 48 k-points): 95 s on 32 vCPUs (Intel Xeon).", "r²SCAN+rVV10 single point with independent-particle optics (12 atoms, 100 k-points, 50-point k-mesh for the optics, 192 bands, k·p interpolation between the k-points): 24 s on 16 vCPUs (AMD EPYC).", "r²SCAN+rVV10 single point with independent-particle optics (12 atoms, 100 k-points, 1 k-point for the optics, 41 empty bands): 20 s on 16 vCPUs (AMD EPYC).", "Together these used 2.8 vCPU-hours."]}}